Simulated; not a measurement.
{"formula": "SrCaTi2O6", "space_group": "Pmc2_1", "property": "surface energy and band edges", "of": {"face": "(0 0 1)", "terminations": ["2 O, with SrTi2O2 at 1.25 Å beneath it as cut", "2 O, with Ca at 0.98 Å beneath it as cut"]}, "method": {"name": "r²SCAN on a slab", "program": "dft"}, "notes": ["The slab's two sides differ, so its energy and stress are their means, and any pair of numbers is in the order of the terminations.", "The slab is bare and stoichiometric. A learned potential (PET-OMat) chose its cut.", "The remaining notes are on the crystal's structure and ground state.", "The gap in r²SCAN is typically 20 to 30% too narrow, by our tests."], "caution": "Some of these results are doubtful; see the notes after them.", "structure": {"cell": {"a": 7.712, "b": 5.474, "c": 5.499}, "sites": [["Sr", "2a", 0, 0.2512, 0], ["Ca", "2b", 0.5, 0.2449, 0.0496], ["Ti", "4c", 0.255, 0.2541, 0.5239], ["O", "2a", 0, 0.2049, 0.5101], ["O", "2b", 0.5, 0.3168, 0.4894], ["O", "4c", 0.2286, 0.4738, 0.2286], ["O", "4c", 0.287, 0.0289, 0.783]], "relaxed_in": "r²SCAN", "starting_structure": "a calculated one from the Alexandria database", "slab": {"atoms": 60, "thickness_A": 16.5, "surface_cell": {"a": 5.47, "b": 7.71, "gamma": 90.0}}}, "values": {"mean_surface_energy_J_per_m2": null, "ionisation_energy_eV": null, "electron_affinity_eV": null}, "ground_state": {"method": "r²SCAN", "program": "dft", "energy_above_hull_meV_per_atom": 13, "magnetic_order": "none"}, "notes_on_the_results": {"notes": ["As cut, the slab has an electric field inside, from a polar cut or from charge that passes between its sides, and it wasn't relaxed. Another termination of this face needn't have one. Such a field tilts a slab's levels, and makes its energy depend on its thickness. So its figures are unreliable, and none is given as a value.", "The cut breaks 14.2 Sr–O (2.71 to 3.11 Å), 9.5 Ti–O (1.90 to 2.03 Å) and 7.1 Ca–O (2.45 to 2.57 Å) bonds per nm², besides 7.1 Ca–O (3.11 to 3.14 Å) contacts, for the two new faces together."], "on_the_method": {"known_error": "None applies, since it gives no value."}}, "run_times": {"this_property": ["The learned potential PET-OMat, first guess at the structure, which DFT may not use (20 atoms): 11 s on 4 vCPUs (Intel Xeon).", "The learned potential PET-OMat, screening and relaxations of candidate slabs, 4 runs (at most 128 atoms): from 80 s (1 face) to 10 min (12 faces) on 16 vCPUs (AMD EPYC), summing to 16 min.", "r²SCAN relaxation in a fixed cell, 10 runs (cell with vacuum): from 24 s (40 atoms, 9 k-points, 6 steps) to 2.7 min (120 atoms, 6 k-points, 9 steps) on 16 vCPUs (Intel Xeon), summing to 11 min.", "r²SCAN single point, 8 runs: from 21 s (20 atoms, 60 k-points) to 63 s (40 atoms, 9 k-points, cell with vacuum) on 4 vCPUs (Intel Xeon), summing to 5.8 min.", "r²SCAN single point, 16 runs: from 21 s (80 atoms, 3 k-points, cell with vacuum) to 3.0 min (60 atoms, 80 k-points, cell with vacuum) on 16 vCPUs (Intel Xeon), summing to 16 min.", "r²SCAN single point with band energies, 5 runs (cell with vacuum): from 57 s (60 atoms, 12 k-points, bands at 22 k-points) to 5.3 min (120 atoms, 8 k-points, bands at 18 k-points) on 16 vCPUs (Intel Xeon), summing to 14 min.", "r²SCAN single point with band energies, 2 runs (20 atoms, bands at 1 k-point): 17 s (32 k-points) and 23 s (54 k-points) on 4 vCPUs (Intel Xeon).", "HSE06 single point with band energies (20 atoms, 54 k-points, bands at 1 k-point): 40 s on 16 vCPUs (Intel Xeon).", "HSE06 single point, 5 runs (cell with vacuum): from 46 s (40 atoms, 6 k-points) to 3.3 min (80 atoms, 3 k-points) on 16 vCPUs (Intel Xeon), summing to 9.6 min.", "Together these used 18 vCPU-hours.", "These runs were for 6 cuts of its faces together."]}}